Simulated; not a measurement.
{"formula": "YAgSiS4", "space_group": "P2_1/m", "property": "electric field gradients and quadrupole couplings", "method": {"name": "r²SCAN", "program": "dft", "known_error": "In our tests on 74 crystals, 83 quadrupole couplings of various elements lay typically 10% from the measured ones, and within 25% four times in five, though small ones can be far off."}, "notes": ["The gradients are for atoms at rest. Vzz is the tensor's principal value of largest size. A coupling is the size of eQVzz/h, for the isotope's tabulated quadrupole moment Q (Stone, IAEA, INDC(NDS)-0833, 2021). A site's number counts its element's sites in the structure's order.", "The remaining notes are on the crystal's structure and ground state.", "r²SCAN puts Cu's and Ag's filled d levels too high, so such a compound's gap is typically 0.6 to 1.1 eV too narrow, and can close."], "values": {"sites": {"Ag": {"Vzz_1e21_V_per_m2": 6.58, "asymmetry": 0.36}, "Y": {"Vzz_1e21_V_per_m2": 7.46, "asymmetry": 0.4}, "Si": {"Vzz_1e21_V_per_m2": 1.61, "asymmetry": 0.73}, "S1": {"Vzz_1e21_V_per_m2": 12.4, "asymmetry": 0.34, "Vzz_axis": "towards a neighbouring Si", "isotope": "33S", "quadrupole_coupling_size_MHz": 20.8, "highest_NQR_line_MHz": 10.6}, "S2": {"Vzz_1e21_V_per_m2": 8.75, "asymmetry": 0.02, "Vzz_axis": "towards a neighbouring Si", "isotope": "33S", "quadrupole_coupling_size_MHz": 14.7, "highest_NQR_line_MHz": 7.34}, "S3": {"Vzz_1e21_V_per_m2": 6.7, "asymmetry": 0.22, "Vzz_axis": "towards a neighbouring Si", "isotope": "33S", "quadrupole_coupling_size_MHz": 11.2, "highest_NQR_line_MHz": 5.67}}}, "structure": {"cell": {"a": 6.409, "b": 6.636, "c": 7.487, "beta": 96.02}, "sites": [["Ag", "2e", 0.1518, 0.25, 0.0191], ["Y", "2e", 0.2245, 0.25, 0.5571], ["Si", "2e", 0.7217, 0.25, 0.6896], ["S", "2e", 0.49, 0.25, 0.8631], ["S", "2e", 0.6001, 0.25, 0.4172], ["S", "4f", 0.06, 0.5043, 0.2685]], "relaxed_in": "r²SCAN", "starting_structure": "a calculated one from the Alexandria database"}, "ground_state": {"method": "r²SCAN", "program": "dft", "energy_above_hull_meV_per_atom": 56, "magnetic_order": "none"}, "notes_on_the_results": {"notes": ["By Löwdin's projections, S1's p orbital along the axis of Vzz holds 1.38 electrons, and the two across it 1.71 each on average; S2's p orbital along the axis of Vzz holds 1.38 electrons, and the two across it 1.67 each on average; S3's p orbital along the axis of Vzz holds 1.41 electrons, and the two across it 1.68 each on average. These counts move charge from anions to cations, so they compare only between sites with like neighbours, and to about 0.03 electron. In our tests such counts followed large changes of a gradient, but not always those of about 10%."]}, "run_times": {"this_property": ["r²SCAN single point with electric field gradients (14 atoms, 120 k-points): 20 s on 4 vCPUs (AMD EPYC).", "r²SCAN single point (14 atoms, 120 k-points): 22 s on 4 vCPUs (AMD EPYC).", "Together these used 2.8 vCPU-minutes."]}}